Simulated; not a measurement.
{"formula": "CaAl2Sn2", "space_group": "P-3m1", "property": "optical response and colour of a metal", "method": {"name": "r²SCAN", "program": "dft", "known_error": "In our tests on 21 metals, its reflectance near 633 nm missed the measured one by 4 percentage points in the median, but by 19 to 28 in copper, TiN and AuAl₂, and in an earlier test by 38 in VN."}, "notes": ["The spectrum is that of independent particles, without local fields or spin–orbit coupling. The free electrons' damping isn't calculated, but taken as 0.1 eV. The transitions between bands are smeared by 0.1 eV, and their lifetimes, which would smooth peaks and dips, are left out.", "A reflectance is a flat surface's at normal incidence, and the colour is that of its mirror reflection in daylight. They and ε are means over polarisations. The film is free-standing and has that mean ε, and the sunlight is AM1.5G. The sphere is far smaller than the wavelength, and a value for a range is a mean over photon energy.", "The lowest plasmon is taken as the first energy at which ε₁ rises through zero with an ε₂ under 2, or under 5 if that zero is sharp. The strongest peak of energy loss can lie far higher. Over 8 eV ε₁ often grazes zero, so the plasmon can be many eV wide, and another zero could have counted. Its energy hasn't been tested against measurement."], "structure": {"cell": {"a": 4.477, "c": 7.574}, "sites": [["Ca", "1a", 0, 0, 0], ["Al", "2d", "1/3", "2/3", 0.3729], ["Sn", "2d", "1/3", "2/3", 0.7453]], "relaxed_in": "r²SCAN", "starting_structure": "a calculated one from the Alexandria database"}, "values": {"unscreened_plasma_energy_of_free_electrons_eV": 2.08, "least_unscreened_plasma_energy_over_polarisations_eV": 1.52, "polarisation_of_plasmon_and_onset": "across c", "lowest_plasmon_eV": 13.23, "interband_onset_eV": null, "reflectance_percent": {"450 nm": 61, "550 nm": 53, "633 nm": 51, "650 nm": 51}, "permittivity_at_633_nm": {"ε1": 27, "ε2": 19}, "interband_ε2": {"0.5 eV": 5.4, "0.75 eV": 2.1, "1 eV": 1.6, "1.25 eV": 3.3, "1.5 eV": 5.3, "2 eV": 20, "3 eV": 26, "5 eV": 6.0}, "colour_CIELAB": {"L*": 78, "a*": 1, "b*": -6, "C*": 7}, "sunlight_absorbed_by_an_opaque_piece_percent": 53, "daylight_through_a_10_nm_film_percent": 16, "width_of_hyperbolic_range_eV": 0.0, "absorption_of_a_small_sphere_in_water_um2_per_um3": {"400 to 700 nm": 6.3, "700 to 1350 nm": 1.1}, "mean_interband_ε2_from_800_to_2500_nm": 3.0}, "ground_state": {"method": "r²SCAN", "program": "dft", "energy_above_hull_meV_per_atom": 49, "magnetic_order": "none"}, "notes_on_the_results": {"notes": ["The free electrons' plasma energy is 2.08 eV (2.3 across c and 1.5 along c). The plasmon is given for light polarised across c, where the crystal conducts best. That polarisation's ε₁ first rises through zero at 0.63 eV, but with an ε₂ of 5.3 that is too damped to count as a plasmon. The lowest zero that is sharp, or has little loss, is the plasmon at 13.23 eV.", "Up to 8 eV, the mean ε₂ of the transitions between bands has a local peak of 37 at 2.7 eV. For light polarised across c, the ε₂ of the transitions between bands is already over 1 at 0.3 eV, the lowest energy that is looked at, so no onset is given. A clear window, in which it stays under 1 just above the plasmon, is looked for only where the plasmon lies under 5 eV.", "At 633 nm, depending on the polarisation, it reflects 49% across c and 55% along c, a contrast of 6 points.", "Between 0.5 and 5 eV, a small sphere of it in water absorbs with its most prominent peak at 0.60 eV, where its cross-section for each volume is 6.9 μm² per μm³ and ε is −2.0 + 6.2i for the polarisation that absorbs most. By 5 eV that cross-section has risen further, to 63. The sphere's plasmon needs ε₁ near −3.5 and a small ε₂.", "From 2.79 eV to 3.10 eV, ε₁ is negative for one polarisation and positive for another, and that is the widest of several such stretches. But to count as hyperbolic it has to be larger in size than ε₂ in both, and no such range is 0.05 eV wide. Within that stretch it comes nearest at 2.97 eV, where ε is −4.2 + 28i across c and 3.8 + 25i along c."]}, "run_times": {"this_property": ["r²SCAN single point with independent-particle optics (5 atoms, 576 k-points, 65 bands, k·p interpolation between the k-points): 39 s on 4 vCPUs (AMD EPYC)."]}}